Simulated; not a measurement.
{"defect": "a vacancy of O", "place": "2.0 Å from the electrode's outer plane at interface 2", "stack": "monoclinic HfO₂(001) between Ti₃AlC(001) electrodes", "series": ["A vacancy of O (3-fold in the interior), in a stack of monoclinic HfO₂(001) between Ti₃AlC(001) electrodes, by its depth", "A vacancy of O at the interface, for monoclinic HfO₂ between electrodes, by the electrode", "A vacancy of O (4-fold in the interior), in a stack of monoclinic HfO₂(001) between Ti₃AlC(001) electrodes, by its depth"], "model": "The clean cell has 276 atoms and an area of 132 Å², with sides of 11.5 and 11.6 Å. It repeats the electrode and the oxide with no vacuum, so it's a shorted capacitor with two interfaces, whose outer planes of metal are 18.8 Å apart. The electrode is 5 atomic planes of cubic antiperovskite Ti₃AlC(001), ending in its planes of Ti and Al, as a stand-in for TiAlC. It's strained by −1.7% and −3.0% in the plane, to fit the oxide, which has r²SCAN's lattice. The oxide has its exact formula, with no further oxygen for the electrode. From interface 1 to 2, its planes of 10 cations have 10, 20, 20, 20, 20, 20 and 10 O atoms before, between and after them. The learned potential PET-MAD annealed its faces from 2200 K, with springs that kept the electrode whole and the layers from mixing. r²SCAN took the lowest of 2 such stacks, tried 14 local disturbances on it (none of the last round lowered it by over 0.06 eV), and relaxed its atoms and period. It is one model, and a real interface has many structures.", "method": "Plane-wave PAW DFT, with waves that fade out about a cutoff of 510 eV and end at 561, a shifted 2×2×1 k-mesh and 0.2 eV of Gaussian smearing, extrapolated to none. The meta-GGA r²SCAN relaxed all the atoms. The screened hybrid HSE06, the meta-GGA LAK and the GGA PBEsol are single points on its structures. Each functional's last run had a search for lower electronic states, and a free spin unless a note says otherwise. A hybrid gives the oxide the widest gap of these, and is the least suited to the metal. The learned potential PET-MAD relaxed 9 starts at this site. r²SCAN relaxed 2 of the resulting forms. Before r²SCAN's lowest form was chosen, another learned potential relaxed 64 distortions of the best so far, which gave no new form to try. The lattice is the clean stack's. Every formation energy includes r²SCAN's step to a 4×4×1 mesh, which is −0.00 eV. The oxide's band edges are its bulk's in the same functional, lined up by the potential at its inner atoms. The cell is neutral, so any charge on the defect comes from the electrodes, whose Fermi level sets it. Every value is for this cell's 7.5 × 10¹³ defects per cm², with no correction to a lone defect. Inside the oxide that density favours smaller charges, lowers a positive defect's levels and raises a negative one's. No value has vibrations or temperature.", "known_errors": "Against 10 measured barriers for electrons, in stacks with stoichiometric interfaces, HSE06 was 1.34 eV off on average (42% of their size), mostly too low. That failed our check, as it did no better between like cases than predicting no change. Against 8 measured barriers for electrons, in stacks with oxidised interfaces, HSE06 was 0.80 eV off on average (25% of their size), mostly too low. That failed our check, as it did no better between like cases than predicting no change. A defect's shift of the barrier had the measured sign in 9 of 9 cases in HSE06, as a median over sites, though 7 of those medians were under 0.1 eV. No formation energy or size of a shift was checked. Where this model's barriers differ from a real gate's, a defect inside the oxide can take another charge there, and its energy differs by about its charge times that. In r²SCAN, doubling the cell's area (at one k-point) lowered the formation energies of charged defects inside the oxide by 0.07 to 0.21 eV in HfO₂ (four cases, averaging 3.5% of their mean size) and by 0.4 to 0.5 eV in SiO₂ (three, 23%). It moved two in amorphous Al₂O₃ by −0.1 and +0.7 eV, the second of which had rebuilt the small cell's glass, and two at an interface by up to 0.06 eV. A harder search, from other random starts, agreed within 0.02 eV in 22 of 23 sampled cases, and lowered one O vacancy in a glass by 1.4 eV (23%). Both used only PET-MAD. Further starts from another learned potential lowered 5 of 50 cases by over 0.1 eV, by a median of 0.4 eV (19%) and up to 4.8, and the method says whether this case had those. No search annealed, so a lower form can still be missed, above all in a glass.", "notes": ["In PBEsol the oxide's inner atoms hold a little charge at the Fermi level, in the tails of the electrode's states or in states of their own.", "With a free spin HSE06 makes a false magnet of this electrode (0.12 μB on its average atom), which its values here include.", "In HSE06 and LAK the spins of far atoms differ from the clean stack's, which adds noise to that energy."], "conventions": "A formation energy exchanges atoms with O₂ molecules. Edges and peaks count from the Fermi level, and the near atoms' places from the defect, with z rising through the oxide from interface 1 to 2. The barrier runs from the Fermi level to the oxide's conduction edge. The bands' shift fades towards a far electrode because the two are shorted. The barrier's shift follows that of the bands back to the nearer interface, and a positive one raises the electrode's effective work function. A peak is one in the density of Kohn–Sham states on the oxide's atoms near the defect, between −5 and +2.8 eV, and isn't a charge transition level. An orbital of both spins that lay wholly on those atoms would count as two states. The energy of moving this site's O atom elsewhere is the vacancy's formation energy plus that of the O in its new place, in a separate cell with r²SCAN's structure, so the two don't interact. A negative scavenging energy means that the electrode's interior would take it. An O that is added at the interface often takes another's site and pushes that one along it or into the oxide, so its energy depends on this model's structure.", "the_site_in_the_clean_stack_in_r²SCAN": [{"atom": "O268", "bonds_angstrom": ["Al 1.95", "Hf 2.01", "Hf 2.09"], "bader_charge": -1.51}], "formation_energy_eV": {"HSE06": 5.59, "LAK": 5.8, "r²SCAN": 5.88, "PBEsol": 5.6}, "scavenging_energies_eV": {"between the electrode's inner atoms": {"HSE06": 1.6, "LAK": 1.95, "r²SCAN": 1.72, "PBEsol": 1.43}, "in a vacancy of C that the electrode already has": {"HSE06": 0.33, "LAK": 0.64, "r²SCAN": 0.26, "PBEsol": -0.07}}, "moving_its_O_to_the_nearer_interface_eV": {"HSE06": 0.28, "LAK": 0.56, "r²SCAN": 0.49, "PBEsol": 0.24}, "electron_barrier_of_the_clean_interface_eV": {"HSE06": 0.8, "LAK": 0.7, "r²SCAN": 0.58, "PBEsol": 0.41}, "shift_of_that_barrier_eV": {"HSE06": 0.1, "LAK": 0.09, "r²SCAN": 0.09, "PBEsol": 0.07}, "agreement_of_the_functionals": {"formation_energy": "the same sign in all, with a spread of 0.29 eV, or 5% of its mean size", "shift_of_the_barrier": "the same sign in all, with a spread of 0.03 eV, or 34% of its mean size"}, "relaxed_structure": {"r²SCAN": {"bonds_angstrom": {"Al11": {"Ti25": 2.88, "Ti10": 2.89, "Ti34": 2.93, "Ti32": 2.95, "Ti4": 2.95, "Ti35": 2.98, "Ti12": 3.0, "Ti6": 3.14, "Hf258": 3.17, "Hf263": 3.23}, "Hf258": {"O273": 1.99, "O252": 2.01, "O238": 2.1, "O249": 2.13, "O243": 2.77, "Al11": 3.17, "Hf263": 3.32}, "Hf263": {"O276": 2.01, "O272": 2.07, "O253": 2.09, "O247": 2.1, "O242": 2.26, "Al11": 3.23, "Hf258": 3.32}}, "distances_across_the_vacancy_angstrom": {"Al11–Hf263": {"now": 3.23, "clean": 3.29}, "Al11–Hf258": {"now": 3.17, "clean": 3.54}, "Hf258–Hf263": {"now": 3.32, "clean": 3.56}}, "new_bonds_between_host_atoms_angstrom": {"Al11–Hf258": 3.17}, "largest_move_of_a_host_atom_angstrom": {"within 5 Å": 0.29, "beyond": 0.13}, "near_atoms_angstrom": {"Hf258": [-0.12, 1.47, -0.89], "Al11": [-0.23, -0.13, 1.84], "Hf263": [1.14, -1.59, -0.7], "O253": [-0.69, -2.47, -1.17], "O276": [2.74, -0.88, 0.28], "O238": [0.17, 0.71, -2.83], "O252": [1.76, 2.05, -1.3], "O274": [-2.99, -0.65, 0.04], "O249": [-2.03, 1.51, -1.82], "O273": [-0.4, 3.17, 0.1], "O247": [2.43, -0.75, -2.13], "Ti4": [2.72, -0.1, 2.02], "Ti10": [-0.28, 2.76, 2.02], "O272": [1.49, -3.31, 0.41], "Hf259": [-2.7, -2.38, -1.06], "Ti12": [-3.23, -0.19, 1.94], "Ti6": [-0.24, -3.27, 1.88], "O242": [1.62, -3.17, -2.24], "Ti25": [1.06, -1.65, 3.92], "Ti32": [1.08, 1.18, 4.13], "O243": [-0.56, 3.76, -2.38], "Ti34": [-1.73, 1.19, 3.98], "Ti35": [-1.77, -1.65, 3.89]}}}, "electrons": {"HSE06": {"oxide_edges_nearest_the_defect_in_the_clean_stack_eV": {"valence": -4.88, "conduction": 0.8}, "those_edges_as_the_layer_of_defects_shifts_them_eV": {"valence": -4.8, "conduction": 0.88}, "peaks_that_it_adds_in_that_gap": [{"eV": -2.12, "state": "filled", "states_on_the_near_atoms": 0.5, "mostly_on": ["Hf258", "Hf263"]}, {"eV": -1.0, "state": "filled", "states_on_the_near_atoms": 0.5, "mostly_on": ["Hf258", "Hf263"]}], "bader_electrons_gained_by_the_electrode": 0.62, "bader_charges": {"Al11": -1.03, "Hf258": 2.04, "Hf263": 2.27}, "their_changes_from_the_clean_stack": {"Al11": -0.62, "Hf258": -0.69, "Hf263": -0.43}, "spin_on_the_near_atoms_muB": 1.21, "shift_of_the_oxide's_bands_eV_by_distance_from_that_interface": {"4 Å": 0.08, "7 Å": 0.07, "10 Å": 0.05, "12 Å": 0.03, "15 Å": 0.01}}, "LAK": {"oxide_edges_nearest_the_defect_in_the_clean_stack_eV": {"valence": -4.1, "conduction": 0.7}, "those_edges_as_the_layer_of_defects_shifts_them_eV": {"valence": -4.03, "conduction": 0.77}, "peaks_that_it_adds_in_that_gap": [{"eV": -1.92, "state": "filled", "states_on_the_near_atoms": 0.5, "mostly_on": ["Hf258", "Hf263"]}, {"eV": -0.78, "state": "filled", "states_on_the_near_atoms": 0.5, "mostly_on": ["Hf258", "Hf263"]}], "bader_electrons_gained_by_the_electrode": 0.65, "bader_charges": {"Al11": -1.33, "Hf258": 2.07, "Hf263": 2.29}, "their_changes_from_the_clean_stack": {"Al11": -0.64, "Hf258": -0.66, "Hf263": -0.42}, "spin_on_the_near_atoms_muB": 0.79, "shift_of_the_oxide's_bands_eV_by_distance_from_that_interface": {"4 Å": 0.07, "7 Å": 0.06, "10 Å": 0.04, "12 Å": 0.02, "15 Å": 0.01}}, "r²SCAN": {"oxide_edges_nearest_the_defect_in_the_clean_stack_eV": {"valence": -4.01, "conduction": 0.58}, "those_edges_as_the_layer_of_defects_shifts_them_eV": {"valence": -3.94, "conduction": 0.64}, "peaks_that_it_adds_in_that_gap": [{"eV": -1.74, "state": "filled", "states_on_the_near_atoms": 0.5, "mostly_on": ["Hf258", "Hf263"]}, {"eV": 0.29, "state": "empty", "states_on_the_near_atoms": 0.5, "mostly_on": ["Hf258", "Hf263"]}], "bader_electrons_gained_by_the_electrode": 0.63, "bader_charges": {"Al11": -1.11, "Hf258": 2.01, "Hf263": 2.22}, "their_changes_from_the_clean_stack": {"Al11": -0.65, "Hf258": -0.66, "Hf263": -0.42}, "spin_on_the_near_atoms_muB": 0.71, "shift_of_the_oxide's_bands_eV_by_distance_from_that_interface": {"4 Å": 0.07, "7 Å": 0.06, "10 Å": 0.04, "12 Å": 0.02, "15 Å": 0.01}}, "PBEsol": {"oxide_edges_nearest_the_defect_in_the_clean_stack_eV": {"valence": -3.57, "conduction": 0.41}, "those_edges_as_the_layer_of_defects_shifts_them_eV": {"valence": -3.52, "conduction": 0.46}, "peaks_that_it_adds_in_that_gap": [{"eV": -1.54, "state": "filled", "states_on_the_near_atoms": 0.5, "mostly_on": ["Hf258", "Hf263"]}, {"eV": -0.04, "state": "at the Fermi level", "states_on_the_near_atoms": 0.8, "mostly_on": ["Hf258", "Hf263"]}], "bader_electrons_gained_by_the_electrode": 0.6, "bader_charges": {"Al11": -0.86, "Hf258": 1.92, "Hf263": 2.11}, "their_changes_from_the_clean_stack": {"Al11": -0.63, "Hf258": -0.64, "Hf263": -0.41}, "spin_on_the_near_atoms_muB": 0.01, "shift_of_the_oxide's_bands_eV_by_distance_from_that_interface": {"4 Å": 0.05, "7 Å": 0.05, "10 Å": 0.03, "12 Å": 0.02, "15 Å": 0.01}}}, "run_times": ["search of the defect's forms with the learned potential PET-MAD, 5 runs (275 to 277 atoms): 159 to 555 s each on 16 vCPUs (AMD EPYC).", "relaxation with r²SCAN (276 atoms): 187 s on 16 vCPUs (AMD EPYC).", "single point with r²SCAN, 7 runs (275 to 277 atoms): 1,720 to 3,830 s each on 32 vCPUs (AMD EPYC, Intel Xeon).", "relaxation with r²SCAN, 21 runs (275 to 277 atoms): 949 to 2,499 s each on 32 vCPUs (AMD EPYC, Intel Xeon).", "relaxations with a learned potential, and not DFT, 5 runs (275 to 277 atoms): 9 to 15 s each on one shared H100.", "single point with r²SCAN, 5 runs (275 to 277 atoms): 71 to 135 s each on one H200.", "single point with HSE06, 5 runs (275 to 277 atoms): 95 to 821 s each on one H200.", "single point with LAK, 6 runs (275 to 277 atoms): 1,757 to 4,133 s each on 32 vCPUs (AMD EPYC).", "single point with PBEsol, 6 runs (275 to 277 atoms): 1,294 to 3,371 s each on 32 vCPUs (AMD EPYC, Intel Xeon).", "survey of an interstitial's places with the learned potential PET-MAD, 2 runs (277 atoms): 99 to 183 s each on 16 vCPUs (AMD EPYC).", "single point with HSE06, 2 runs (275 to 277 atoms): 108 to 111 s each on one H100.", "single point with r²SCAN (276 atoms): 71 s on one H100."]}